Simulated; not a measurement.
{"material": "amorphous Zn₀.₇Ti₀.₃O₁.₃ on 4H-SiC", "family": "amorphous insulators on GaN and silicon carbide", "design": {"channel": "4H-SiC", "host": "Zn", "guest": "Ti", "share": 0.3, "nitrogen": 0}, "what": "one cell of amorphous Zn₀.₇Ti₀.₃O₁.₃", "formula": "Ti16Zn38O70", "method": "Quenched from the melt with the learned potential PET-MAD, which also gave the vibrations, and relaxed with its cell in r²SCAN (our DFT code). The gap with vibrations is from one snapshot, so its difference from the gap at rest is noisy. A gap is at Γ. It passes over one filled level for every 20 anions, and up to as many empty ones that are spread over fewer than ten atoms. The optical permittivity is from r²SCAN in VASP.", "check_against_measurements": {"summary": "Barriers for holes were compared with 18 photoemission values from three groups, mostly of simple oxides on GaN. A change of insulator within one group's values was 0.63 eV off, against 1.03 eV for predicting no change, but among the metal oxides alone it was hardly better than predicting no change. Barriers for electrons failed the same check (1.6 eV off, no better than no change), and oxynitrides, the interface's own dipole and the other properties are unchecked.", "properties": {"barrier for holes": {"bar": "missed, with an error in a change of 0.63 eV, where 0.5 was allowed and predicting no change gives 1.03", "least_change_taken_as_resolved": "0.65 eV"}}, "failed": {"barrier for electrons": "an error in a change of 1.63 eV, against a bar of 0.50 and 1.60 for predicting no change"}}, "known_limit": "Against 12 measured cases on GaN and SiC, ten of this method's conduction edges were within about 0.8 eV, as often high as low. MgO's was about 3 eV too low, and that of an oxide of Al and Ti 1.5 eV too high. So a change in the barrier for electrons between insulators was no better than predicting none.", "caveats": ["By our own rule, a cell is partly crystallised if its cations' strongest Bragg peak is over half a perfect crystal's. Glassy ones have 0.15 to 0.4 of it, and some lie between.", "The hybrid's gaps of these glasses can miss those of real films by about 2 eV either way. Silica's is 9.9 eV against a measured 8.9 (Afanas'ev and Stesmans, 2000), and MgO's barriers on GaN are 2.3 eV for holes and 0.1 for electrons, against a measured 1.2 and 2.8 (Supardan and colleagues, 2019)."], "quench_ps": 15.6, "partly_crystallised": false, "density_g_cm3": 4.792, "optical_permittivity_zz": 4.25, "gap_ev": {"r2scan": 2.779, "hse06": 3.993, "dielectric_dependent_pbe0": 4.587, "dielectric_dependent_pbe0_with_vibrations": 4.449}, "cations": {"Ti": {"anions_around": 5.25, "median_bond_angstrom": 1.92}, "Zn": {"anions_around": 4.053, "median_bond_angstrom": 1.989}}, "largest_force_left_ev_angstrom": 0.042, "structure_from_learned_potential": {"lattice_angstrom": [[11.484, 0.0, 0.0], [0.0, 11.484, 0.0], [0.0, 0.0, 11.484]], "sites_fractional": [["O", 0.3268, 0.8935, 0.8362], ["O", 0.4104, 0.1204, 0.4878], ["O", 0.9004, 0.9046, 0.9515], ["O", 0.649, 0.9198, 0.1243], ["Ti", 0.6853, 0.7365, 0.1383], ["O", 0.222, 0.5748, 0.9381], ["Zn", 0.8429, 0.8678, 0.3491], ["O", 0.749, 0.7349, 0.766], ["Ti", 0.2926, 0.4334, 0.9899], ["O", 0.9923, 0.9261, 0.2859], ["O", 0.3886, 0.5419, 0.58], ["O", 0.4245, 0.5665, 0.3118], ["Zn", 0.5486, 0.6102, 0.5856], ["O", 0.4297, 0.7149, 0.9204], ["Ti", 0.7195, 0.2222, 0.3891], ["O", 0.7475, 0.574, 0.1632], ["Ti", 0.5754, 0.7263, 0.8241], ["Ti", 0.109, 0.8444, 0.357], ["Ti", 0.2373, 0.9847, 0.9366], ["Ti", 0.1429, 0.9424, 0.6346], ["Zn", 0.7936, 0.4628, 0.0425], ["Zn", 0.8154, 0.619, 0.5066], ["Zn", 0.9683, 0.9502, 0.1109], ["Zn", 0.0212, 0.1966, 0.4502], ["O", 0.2803, 0.7221, 0.1777], ["Zn", 0.4196, 0.6783, 0.0832], ["Zn", 0.193, 0.3456, 0.2703], ["O", 0.3166, 0.7431, 0.4305], ["Ti", 0.2746, 0.7323, 0.8708], ["O", 0.9309, 0.3322, 0.0631], ["O", 0.0234, 0.6809, 0.8442], ["Zn", 0.9531, 0.4154, 0.6798], ["O", 0.7907, 0.3801, 0.7368], ["O", 0.1484, 0.0237, 0.7838], ["Zn", 0.6427, 0.8595, 0.5109], ["O", 0.2307, 0.2618, 0.715], ["Zn", 0.7561, 0.5514, 0.7736], ["Ti", 0.5189, 0.1521, 0.5987], ["O", 0.1751, 0.8213, 0.9617], ["O", 0.7416, 0.11, 0.8839], ["O", 0.4916, 0.7428, 0.6878], ["O", 0.8195, 0.9964, 0.6846], ["Zn", 0.0378, 0.8511, 0.8717], ["Zn", 0.5241, 0.9241, 0.005], ["O", 0.5764, 0.8965, 0.852], ["O", 0.8297, 0.7867, 0.1982], ["O", 0.8696, 0.0953, 0.1215], ["O", 0.223, 0.9544, 0.3194], ["O", 0.0899, 0.8431, 0.5075], ["O", 0.8597, 0.5708, 0.9338], ["O", 0.6745, 0.1744, 0.5434], ["Ti", 0.4522, 0.7271, 0.3482], ["Zn", 0.7231, 0.0489, 0.041], ["O", 0.0165, 0.8507, 0.7045], ["O", 0.5816, 0.4003, 0.2298], ["O", 0.3961, 0.3883, 0.8571], ["O", 0.2499, 0.4702, 0.1583], ["Zn", 0.4388, 0.9355, 0.7183], ["O", 0.3525, 0.348, 0.335], ["Zn", 0.663, 0.0102, 0.7626], ["O", 0.4562, 0.9016, 0.3224], ["Zn", 0.6756, 0.377, 0.6031], ["Zn", 0.1675, 0.0854, 0.2127], ["Zn", 0.0636, 0.6824, 0.6741], ["O", 0.9763, 0.5676, 0.5923], ["Zn", 0.0328, 0.2947, 0.9311], ["Zn", 0.3504, 0.9647, 0.4455], ["O", 0.3704, 0.9603, 0.0569], ["Ti", 0.0314, 0.5581, 0.933], ["O", 0.5932, 0.163, 0.301], ["O", 0.7848, 0.2923, 0.2353], ["O", 0.8108, 0.7872, 0.5043], ["O", 0.4014, 0.3106, 0.0879], ["O", 0.4718, 0.1148, 0.7472], ["O", 0.5732, 0.9752, 0.6128], ["O", 0.3328, 0.131, 0.2187], ["Zn", 0.4073, 0.4261, 0.6953], ["O", 0.0431, 0.5909, 0.1067], ["Zn", 0.5435, 0.45, 0.9366], ["Zn", 0.5979, 0.9893, 0.2739], ["Zn", 0.0306, 0.5464, 0.4346], ["Zn", 0.752, 0.2725, 0.8559], ["O", 0.5167, 0.3152, 0.6275], ["O", 0.1665, 0.4969, 0.3584], ["O", 0.6687, 0.7267, 0.9863], ["Ti", 0.1719, 0.6055, 0.2055], ["Zn", 0.6285, 0.2687, 0.1334], ["O", 0.8674, 0.1537, 0.4067], ["Ti", 0.0997, 0.1891, 0.6955], ["O", 0.6994, 0.5486, 0.6024], ["O", 0.9855, 0.1873, 0.8157], ["Ti", 0.4002, 0.1517, 0.076], ["O", 0.0246, 0.2915, 0.5896], ["O", 0.0283, 0.4384, 0.8324], ["O", 0.2269, 0.7039, 0.7205], ["Ti", 0.4353, 0.4391, 0.2095], ["Zn", 0.9122, 0.6376, 0.2172], ["O", 0.6759, 0.3548, 0.9865], ["Zn", 0.3359, 0.7256, 0.596], ["O", 0.0736, 0.6934, 0.3103], ["O", 0.5909, 0.5631, 0.8234], ["Zn", 0.7957, 0.0492, 0.5293], ["O", 0.1228, 0.0194, 0.0641], ["O", 0.7085, 0.3701, 0.4352], ["Zn", 0.3228, 0.4937, 0.4349], ["O", 0.1812, 0.3333, 0.9883], ["Zn", 0.7333, 0.4677, 0.2982], ["Zn", 0.3299, 0.8931, 0.2007], ["Zn", 0.85, 0.8291, 0.6629], ["O", 0.5364, 0.727, 0.1958], ["Zn", 0.8269, 0.7467, 0.9192], ["O", 0.2993, 0.9163, 0.601], ["O", 0.5676, 0.7196, 0.4522], ["Zn", 0.4299, 0.2006, 0.3428], ["Ti", 0.9187, 0.2308, 0.1822], ["O", 0.7151, 0.966, 0.3956], ["O", 0.5585, 0.1288, 0.0617], ["O", 0.8766, 0.5503, 0.3617], ["Zn", 0.8961, 0.0456, 0.8349], ["O", 0.446, 0.5169, 0.0608], ["O", 0.0718, 0.2241, 0.2757], ["O", 0.1001, 0.0788, 0.5636], ["O", 0.3082, 0.1339, 0.943], ["Zn", 0.3603, 0.2219, 0.8108]]}, "structure_after_r2scan": {"lattice_angstrom": [[11.441, -0.276, -0.076], [-0.276, 11.591, -0.047], [-0.076, -0.047, 11.426]], "sites_fractional": [["O", 0.3235, 0.8898, 0.8411], ["O", 0.4075, 0.1208, 0.491], ["O", 0.903, 0.9066, 0.9452], ["O", 0.6472, 0.9288, 0.1278], ["Ti", 0.6851, 0.7606, 0.1383], ["O", 0.2121, 0.5688, 0.9334], ["Zn", 0.8444, 0.8721, 0.3559], ["O", 0.7411, 0.752, 0.7602], ["Ti", 0.2897, 0.4322, 0.9789], ["O", 0.999, 0.9311, 0.3171], ["O", 0.3832, 0.5292, 0.5768], ["O", 0.4274, 0.565, 0.3038], ["Zn", 0.5416, 0.6009, 0.5848], ["O", 0.4266, 0.7118, 0.9156], ["Ti", 0.7163, 0.2352, 0.3843], ["O", 0.741, 0.5981, 0.1656], ["Ti", 0.5775, 0.731, 0.8178], ["Ti", 0.109, 0.837, 0.3702], ["Ti", 0.2406, 0.9734, 0.9501], ["Ti", 0.1497, 0.9455, 0.6437], ["Zn", 0.747, 0.5115, 0.0264], ["Zn", 0.8155, 0.6199, 0.5063], ["Zn", 0.9602, 0.938, 0.1192], ["Zn", 0.0279, 0.1893, 0.4591], ["O", 0.2838, 0.7119, 0.1712], ["Zn", 0.4243, 0.6736, 0.0788], ["Zn", 0.1859, 0.3413, 0.2625], ["O", 0.3203, 0.7283, 0.4291], ["Ti", 0.2719, 0.727, 0.8685], ["O", 0.9737, 0.2987, 0.0985], ["O", 0.0286, 0.6732, 0.8251], ["Zn", 0.9542, 0.412, 0.6793], ["O", 0.7884, 0.3814, 0.7312], ["O", 0.1654, 0.0309, 0.7821], ["Zn", 0.6413, 0.8584, 0.517], ["O", 0.2495, 0.2652, 0.7016], ["Zn", 0.7585, 0.555, 0.7682], ["Ti", 0.5213, 0.154, 0.6002], ["O", 0.1728, 0.8114, 0.9647], ["O", 0.7499, 0.1169, 0.8868], ["O", 0.493, 0.7381, 0.6827], ["O", 0.8209, 0.0056, 0.6811], ["Zn", 0.0351, 0.8368, 0.8767], ["Zn", 0.5221, 0.9269, 0.0046], ["O", 0.5724, 0.9014, 0.8514], ["O", 0.8438, 0.8068, 0.1889], ["O", 0.8682, 0.0785, 0.1394], ["O", 0.2287, 0.9408, 0.3269], ["O", 0.1012, 0.8164, 0.5241], ["O", 0.8514, 0.5893, 0.9229], ["O", 0.6774, 0.1826, 0.5436], ["Ti", 0.4565, 0.7236, 0.3483], ["Zn", 0.7241, 0.0602, 0.045], ["O", 0.0164, 0.8627, 0.7114], ["O", 0.5834, 0.404, 0.2211], ["O", 0.3935, 0.3876, 0.8498], ["O", 0.2413, 0.4629, 0.1481], ["Zn", 0.4368, 0.9434, 0.7255], ["O", 0.3483, 0.3494, 0.3291], ["Zn", 0.6668, 0.0128, 0.7622], ["O", 0.4591, 0.8961, 0.3278], ["Zn", 0.6713, 0.3807, 0.6002], ["Zn", 0.1674, 0.0719, 0.226], ["Zn", 0.065, 0.6927, 0.6547], ["O", 0.9758, 0.5606, 0.5865], ["Zn", 0.0276, 0.29, 0.945], ["Zn", 0.3592, 0.9621, 0.4496], ["O", 0.3714, 0.9549, 0.0643], ["Ti", 0.028, 0.5618, 0.9273], ["O", 0.5853, 0.1643, 0.312], ["O", 0.7803, 0.288, 0.2297], ["O", 0.8117, 0.7869, 0.5042], ["O", 0.3967, 0.3076, 0.0872], ["O", 0.4772, 0.1185, 0.7519], ["O", 0.572, 0.9774, 0.6129], ["O", 0.3335, 0.1251, 0.2231], ["Zn", 0.3744, 0.3961, 0.6741], ["O", 0.0349, 0.5904, 0.0998], ["Zn", 0.5357, 0.4495, 0.9224], ["Zn", 0.5964, 0.9961, 0.2808], ["Zn", 0.0272, 0.5441, 0.4266], ["Zn", 0.7519, 0.2773, 0.8528], ["O", 0.5133, 0.3132, 0.6228], ["O", 0.1603, 0.4963, 0.3474], ["O", 0.6649, 0.7405, 0.9876], ["Ti", 0.1694, 0.5985, 0.1968], ["Zn", 0.6388, 0.2797, 0.1232], ["O", 0.8677, 0.1703, 0.3994], ["Ti", 0.1103, 0.1871, 0.6998], ["O", 0.6968, 0.5522, 0.6041], ["O", 0.0012, 0.1812, 0.8203], ["Ti", 0.4034, 0.1518, 0.0833], ["O", 0.0294, 0.2854, 0.6004], ["O", 0.0067, 0.4303, 0.8469], ["O", 0.2296, 0.6995, 0.7169], ["Ti", 0.4346, 0.4362, 0.204], ["Zn", 0.9125, 0.6512, 0.2127], ["O", 0.6754, 0.367, 0.9767], ["Zn", 0.3378, 0.728, 0.5948], ["O", 0.0758, 0.695, 0.3004], ["O", 0.5999, 0.5728, 0.831], ["Zn", 0.7903, 0.0612, 0.527], ["O", 0.1232, 0.9992, 0.0759], ["O", 0.7037, 0.3806, 0.4312], ["Zn", 0.3187, 0.4994, 0.4253], ["O", 0.1906, 0.3206, 0.9583], ["Zn", 0.7297, 0.4781, 0.2927], ["Zn", 0.3284, 0.8803, 0.2055], ["Zn", 0.8525, 0.8412, 0.6594], ["O", 0.5377, 0.733, 0.1947], ["Zn", 0.8189, 0.7579, 0.9138], ["O", 0.305, 0.9154, 0.6039], ["O", 0.5714, 0.7144, 0.4537], ["Zn", 0.4234, 0.207, 0.3495], ["Ti", 0.9196, 0.2109, 0.2107], ["O", 0.7163, 0.9647, 0.3989], ["O", 0.5635, 0.1356, 0.0653], ["O", 0.8731, 0.5604, 0.3562], ["Zn", 0.9004, 0.045, 0.8359], ["O", 0.4456, 0.5139, 0.0554], ["O", 0.0825, 0.2065, 0.2938], ["O", 0.1013, 0.0746, 0.5681], ["O", 0.3134, 0.1247, 0.9495], ["Zn", 0.3621, 0.2163, 0.8197]]}, "run_times": ["r²SCAN and HSE06 on the channel's crystal in our DFT code (8 atoms): 8 s on 16 vCPUs (Intel Xeon).", "melt, quench and vibrations of the glass with PET-MAD, 6 runs (124 atoms): 2,600 to 3,142 s each on 4 vCPUs (AMD EPYC).", "r²SCAN relaxation of the glass in our DFT code, 6 runs (124 atoms): 195 to 1,601 s each on 16 vCPUs (AMD EPYC, Intel Xeon).", "levels of the glass in our DFT code, once with HSE06 and twice with dielectric-dependent PBE0, 6 runs (124 atoms): 443 to 730 s each on 16 vCPUs (AMD EPYC, Intel Xeon).", "melt and quench of the insulator on the channel with PET-MAD, 10 runs (295 atoms): 630 to 1,746 s each on 16 vCPUs (AMD EPYC, Intel Xeon).", "r²SCAN relaxation of the stack in our DFT code, 10 runs (391 atoms): 179 to 427 s each on 16 vCPUs (AMD EPYC, Intel Xeon)."]}